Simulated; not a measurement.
{"formula": "Ba2AgSi3", "space_group": "Fddd", "property": "point defect", "of": {"defect": "As on Si's site", "site": ["Si", "16f", 0.125, 0.4653, 0.125]}, "method": {"name": "HSE06 supercell at one k-point, with the atoms held where r²SCAN left them after a search in PBEsol, and corrected for its size", "program": "VASP 6.6.1, with our DFT code for the band gap and the permittivities, and pydefect 0.10.1 for the correction", "known_error": "Twenty donors' levels were 0.13 eV from measured ones on average, but the eight deeper than 0.1 eV were 0.3 off and the worst 1.2; those tests had no host whose gap r²SCAN closes."}, "notes": ["Only the nearest neighbours are listed, so longer bonds may be left out.", "A shallow level's depth isn't the hybrid's own, since the model takes its mass and permittivity from the study in r²SCAN.", "The remaining notes are on the crystal's structure and ground state.", "In an intermetallic compound, boride, carbide or silicide of a transition metal, the gap in r²SCAN can be too wide as well as too narrow."], "caution": "Some of these results are doubtful; see the notes after them.", "structure": {"origin_choice": 2, "cell": {"a": 8.615, "b": 14.934, "c": 19.893}, "sites": [["Ba", "16g", 0.125, 0.125, 0.0006], ["Ba", "16g", 0.125, 0.125, 0.5004], ["Ag", "16f", 0.125, 0.292, 0.125], ["Si", "16f", 0.125, 0.4653, 0.125], ["Si", "32h", 0.114, 0.2953, 0.878]], "relaxed_in": "r²SCAN", "starting_structure": "a measured one from the Crystallography Open Database"}, "values": {"host_band_gap_eV": 0.17, "stable_charges": [1, 0], "transition_levels": [{"charges": "+1/0", "above_valence_band_eV": 0.16, "below_conduction_band_eV": 0.01, "kind": "shallow donor"}]}, "ground_state": {"method": "r²SCAN", "program": "our DFT code", "energy_above_hull_meV_per_atom": 0, "magnetic_order": "none"}, "notes_on_the_results": {"notes": ["Charges from +1 to −1 were calculated, in a supercell of 72 atoms whose images lie 12.4 Å apart. There, at one mean-value k-point, away from Γ, VASP relaxed eleven defect structures with PBEsol, and then, with r²SCAN, the best at each charge that the defect held. A relaxation stops, often at its first step in the second functional, once it is predicted to gain under 4 meV more in the first or 8 meV in the second, and that gain is counted. One that runs out of steps may have up to 50 meV left. The size correction (after Kumagai and Oba) uses a static permittivity of 27 to 41 by axis, from our DFT code's perturbation theory with r²SCAN. That functional gives this crystal a direct gap of only 0.11 eV, so the permittivity is a rough one, from a coarse k-mesh that avoids the points of high symmetry. Of two sites it is on the one that is lowest at a charge of +1, by 0.03 eV in PBEsol. Its other charges were started only there, and on another site its levels may differ.", "VASP then ran HSE06 on two of the defect's structures and on the perfect cell, with the atoms held. Those are the states that were stable in r²SCAN or might become so, and the hybrid hasn't tested any other charge. The valence-band top is the perfect cell's highest level, moved by r²SCAN's step from its k-point to the true top, and the gap of 0.2 eV is HSE06's by our DFT code.", "As the Fermi level rises through the gap, the defect's charge goes from +1 to 0. (+1/0) is shallow: no deeper state of its electron was found, and a hydrogen-like model with a calculated band mass of 0.79 free-electron masses binds it by roughly 0.011 eV. No negative state was found to be stable in the gap.", "Counting from the valence-band top, the study from r²SCAN's energies, in the same gap, has (+1/0) shallow, about 0.011 eV from the conduction-band bottom by a hydrogen-like model.", "At a charge of +1, it has 2 Si at 2.46 Å and 1 Ag at 2.73 Å, where Si had 2 Si at 2.38 Å and 1 Ag at 2.59 Å.", "In HSE06 some of the charge is in a band at a charge of 0, so that state is left out.", "At a charge of −1 the extra electrons spread widely from each of the search's usual starting structures that settled in PBEsol, whose conduction band lies too low. So four distorted starting structures were relaxed again at a k-point where that band lies 0.13 eV higher. None gave a settled structure with those electrons localised in the gap. A DX centre isn't ruled out.", "These further numbers aren't settled. A state at a charge of 0 isn't counted, since some of the charge is in a band. If it is counted, then by HSE06's own states, at +1 and 0, (+1/0) lies 0.16 eV inside the conduction band. The energy of so spread an electron depends on the cell. At its one k-point, the perfect crystal's lowest empty level lies 0.31 eV above the conduction-band bottom, and the electron gains up to 0.07 eV by exchange with itself.", "The remaining notes are on the crystal's structure and ground state.", "Learned potentials relaxed some other structures of this formula and put them higher, and DFT didn't calculate them, so one may still be lower."]}, "run_times": {"this_property": ["Our DFT code, r²SCAN single point (24 atoms, 3×3×3 k-mesh): 19 s on 4 vCPUs (AMD EPYC).", "Our DFT code, HSE06 single point with band energies, 3 runs (24 atoms, 45 k-points): from 5.8 min (bands at 2 k-points) to 7.0 min (bands at 4 k-points) on 32 vCPUs (AMD EPYC), summing to 19 min.", "Our DFT code, r²SCAN single point with band energies (24 atoms, 45 k-points, bands at 4 k-points): 13 s on 16 vCPUs (AMD EPYC).", "Our DFT code, r²SCAN DFPT permittivity and Born charges with their ground state (24 atoms, 3×3×3 k-mesh): 11 min on 16 vCPUs (AMD EPYC).", "Our DFT code, r²SCAN DFPT Γ-point phonons with their ground state (24 atoms, 3×3×3 k-mesh): 77 min on 16 vCPUs (AMD EPYC).", "pydefect, finite-size charge corrections, 11 runs: 2 to 4 s each on 4 vCPUs, summing to 32 s.", "Its runs, timed or not, include those on the perfect crystal, and the semilocal search for the defect's structures."]}}